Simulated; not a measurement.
{"formula": "GaSnAsO6", "space_group": "P-31c", "property": "band gap under pressure", "method": {"name": "r²SCAN, from cells of slightly less and more volume with the shape and atoms relaxed, at 0 K", "program": "dft", "known_error": "In our tests of r²SCAN on nine mostly stiff crystals without moments, the gap's dE/d ln V was on average 1.0 eV from the measured one and its dE/dP 7 meV per GPa, though a soft crystal's error per GPa can be many times that."}, "notes": ["The slopes leave out spin–orbit coupling, which can change them.", "The remaining notes are on the crystal's structure and ground state.", "The gap of an oxide of Zn, Cd, In or tetravalent Sn in r²SCAN is often half the real one."], "structure": {"cell": {"a": 4.902, "c": 8.804}, "sites": [["Ga", "2c", "1/3", "2/3", 0.25], ["Sn", "2b", 0, 0, 0], ["As", "2d", "2/3", "1/3", 0.25], ["O", "12i", 0.0189, 0.3615, 0.6336]], "relaxed_in": "r²SCAN", "starting_structure": "a calculated one from the Alexandria database"}, "values": {"gap_slope_with_pressure_meV_per_GPa": 57.7, "gap_slope_with_log_volume_eV": -12.7, "least_direct_gap_slope_with_log_volume_eV": -12.3, "hydrostatic_bulk_modulus_GPa": 220}, "ground_state": {"method": "r²SCAN", "program": "dft", "energy_above_hull_meV_per_atom": 31, "band_gap_eV": 1.98, "band_gap_with_spin_orbit_eV": 1.99, "magnetic_order": "none"}, "notes_on_the_results": {"notes": ["With 2% less and more volume (steps of 0.02 in ln V), and the shape and atoms relaxed, the pressure changes by +4.61 and −4.19 GPa, which is a bulk modulus of 220 GPa. Each 1% of volume changes a by 0.28% and c by 0.44%.", "The r²SCAN gap changes by +257 meV when squeezed and by −251 meV when stretched, so dE/d ln V is −12.70 eV and dE/dP is 57.7 meV per GPa.", "The least direct gap changes by +249 meV when squeezed and by −244 meV when stretched, so its dE/d ln V is −12.32 eV and its dE/dP is 56.0 meV per GPa."]}, "run_times": {"this_property": ["r²SCAN relaxation in a fixed cell, 5 runs (18 atoms, 320 k-points): from 8 s (1 step) to 13 s (4 steps) on 16 vCPUs (AMD EPYC), summing to 53 s.", "r²SCAN single point with band energies, 3 runs (18 atoms, 75 k-points, bands at 24 k-points): 9 to 11 s each on 4 vCPUs (AMD EPYC), summing to 31 s.", "Together these used 16 vCPU-minutes."]}}